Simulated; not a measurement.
{"formula": "CrCl3", "space_group": "C2/m", "property": "magnetic ordering temperature, exchange couplings and magnons", "method": {"name": "r²SCAN+U+rVV10 (U = 1 eV on Cr) fit to collinear orders' energies, with a classical Monte Carlo", "program": "The DFT code and UppASD 6.0.2", "known_error": "On oxides and fluorides with a U it was mostly too low, and came within a quarter of the measured ordering temperature for 7 of 9 in our first test but only 1 of 11 in a second, where it gave 0.1 to 2 times the measured one, and it was far too high for a ferromagnetic iodide."}, "notes": ["These values belong to the calculated collinear order, which may well not be the real one, and another order would have others.", "The couplings are from the energies of collinear orders, with the relaxed crystal held. 22 runs were made, in cells of up to 32 atoms. The k-meshes have 16 to 60 points.", "The Curie–Weiss temperature is much rougher than an ordering temperature, and can have the wrong sign where couplings compete.", "A coupling's neighbours are the number of such pairs that an atom of its first site has, on average.", "With the same couplings, quantum spins S would have mean-field and Curie–Weiss temperatures (S + 1)/S times as large as these classical ones.", "With a U the couplings and magnons may still be too strong. Classical spins order too low, which can hide that in the temperature.", "The remaining notes are on the crystal's structure and ground state.", "In our tests on five chlorides and bromides, the gap in r²SCAN with a U was up to 1.5 eV too narrow.", "r²SCAN+U+rVV10 can choose the wrong magnetic order, or give one to a crystal that really has none."], "caution": "Some of these results are doubtful; see the notes after them.", "structure": {"cell": {"a": 5.976, "b": 10.345, "c": 6.086, "beta": 108.55}, "sites": [["Cr", "4g", 0, 0.1666, 0], ["Cl", "4i", 0.2211, 0, 0.2331], ["Cl", "8j", 0.251, 0.3236, 0.2307]], "relaxed_in": "r²SCAN+U+rVV10 (U = 1 eV on Cr)", "starting_structure": "a calculated one from the Materials Project"}, "values": {"curie_temperature_K": null, "mean_field_temperature_K": null, "curie_weiss_temperature_K": 60, "model_keeps_the_order": null, "magnon_bandwidth_meV": null, "mean_spins_with_what_they_induce_μB": {"Cr": 3.0}, "chief_couplings": [{"pair": "Cr–Cr", "distance_Å": 3.45, "neighbours": 3, "J_meV": 4.87}, {"pair": "Cr–Cr", "distance_Å": 5.97, "neighbours": 6, "J_meV": 0.25}, {"pair": "Cr–Cr", "distance_Å": 6.11, "neighbours": 2, "J_meV": 0.09}, {"pair": "Cr–Cr", "distance_Å": 6.9, "neighbours": 1, "J_meV": -0.19}, {"pair": "Cr–Cr", "distance_Å": 6.9, "neighbours": 2, "J_meV": -0.14}, {"pair": "Cr–Cr", "distance_Å": 6.99, "neighbours": 2, "J_meV": -0.08}, {"pair": "Cr–Cr", "distance_Å": 7.04, "neighbours": 2, "J_meV": -0.06}]}, "measured": ["Measured on CrCl3 (phase not stated): Curie-Weiss temperature 32.5 K (Curie-Weiss fit to paramagnetic susceptibility).", "Measured on CrCl3 (phase not stated): Curie-Weiss temperature 32.5 K (fit to data between 136 and 288 K, magnetic susceptibility)."], "ground_state": {"method": "r²SCAN+U+rVV10", "program": "dft", "energy_above_hull_meV_per_atom": 0, "magnetic_order": "ferromagnetic", "kind_of_order_is_decided_in_this_method": false}, "notes_on_the_results": {"notes": ["They are fitted to E = −Σ J e·e over pairs of unit vectors, so a positive J favours parallel spins. There are 10 couplings, out to 7.0 Å, which take in those of longer bonds. Of the couplings, 1 is too small to tell from none, and taken as none. The fit misses the energies by 0.07 meV per spin, where those energies span 14 meV per spin. With only 7 of the couplings it misses by 0.17, so the others may be standing in for something else, and the results are rough.", "All of one atom's couplings add up to: Cr +15.5 meV.", "Cooled in UppASD, the model ends in another collinear order, 0.10 meV per spin below this order. That gain is 1.2% of the cooled state's energy. In that state the Cr–Cr pairs at 6.11 Å that are parallel in this order have a mean cosine of −1.00, and the Cr–Cr pairs at 6.99 Å that are parallel in this order have a mean cosine of −1.00. The gain is under twice what the fit misses its own energies by, so it doesn't show which state is really lower.", "In a classical Monte Carlo (UppASD) the cooled state orders at 28 K, against 61 K in mean field. Since that state isn't the collinear order that was calculated, neither of its temperatures is given as a value. In one direction its order has next to no stiffness, since its layers or chains are hardly coupled or since couplings cancel, and a lone layer or chain of such spins never quite orders. So the Monte Carlo's figure is only an estimate: the temperature at which the order spreads across the finite sample that was simulated, or across one of its layers. Whether and where the real crystal orders would depend on its anisotropy and on quantum fluctuations, which are left out.", "The remaining notes are on the crystal's structure and ground state.", "The magnetic order is undecided, since the lowest states are too close to rank with confidence.", "The gap depends on the order: in r²SCAN+U+rVV10 and on the same k-points, another state, with opposed spins and no net moment, has a gap that is 0.20 eV wider."]}, "run_times": {"this_property": ["r²SCAN+U+rVV10 single point, 2 runs (8 atoms, 60 k-points, spin-polarised): 11 to 16 s each on 4 vCPUs (AMD EPYC).", "r²SCAN+U+rVV10 single point, 20 runs (spin-polarised): from 6 s (16 atoms, 30 k-points) to 16 s (32 atoms, 16 k-points) on 16 vCPUs (AMD EPYC), summing to 3.2 min.", "UppASD, classical Heisenberg Monte Carlo temperature scan with the model's ground state (2 spins and 18 couplings per cell, supercells of some thousands of spins): 52 s on 16 vCPUs (AMD EPYC).", "Together these used 67 vCPU-minutes."]}}